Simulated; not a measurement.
{"formula": "Ti3Co2Ni", "space_group": "P-3m1", "property": "orbital make-up of the electronic states", "method": {"name": "r²SCAN, with Löwdin's projections of the states", "program": "our DFT code", "known_error": "In our tests on 61 crystals, our DFT code and VASP agreed within 0.05 eV on a centre and 1 point on a share nine times in ten, but another choice of orbitals often changes a share by 10 to 60% of itself, and typically moves a centre by 0.1 eV, or by 0.3 for an early metal's d and 0.7 for a metal's p."}, "notes": ["Our DFT code projects the states on free atoms' orbitals, made orthogonal by Löwdin's method, and our own script averages over energy, so counts and shares are approximate.", "A shell's centre is the mean energy of the middle 80% of its filled states, over all its element's atoms, and its marks are the means around their 10% and 90% points. Its count includes its share of the bonds, so a formally empty shell has one too.", "Energies are from the Fermi level, and states are counted down to −12 eV, or −17 for Ti 3d. A shell may have gaps between its marks, so its centre is a mean and needn't be a level. Weight in a distant band can pull a mark far out, and the centre too.", "Densities of states are of both spins, and are converged to about 5%, except beside narrow peaks and in dips. Those at the Fermi level are averaged over about 0.1 eV, so beside a steep edge they take in its tail.", "The rest of the states lies in shells that aren't named, such as most elements' outer s, or in no orbital, as between the atoms. Most metals' empty p shells aren't projected on, so their neighbours' counts and shares take in part of that weight.", "The remaining notes are on the crystal's structure and ground state.", "r²SCAN puts the magnetic metals Cr, Fe and Co too low in energy beside many of their compounds, so one that has been made can seem unstable, most of all where that element is among its competing phases.", "r²SCAN can give a metal moments that are too large, or that the real one lacks, and can choose the wrong order."], "structure": {"cell": {"a": 4.235, "c": 10.36}, "sites": [["Ti", "2c", 0, 0, 0.2494], ["Ti", "2d", "1/3", "2/3", 0.0833], ["Ti", "2d", "1/3", "2/3", 0.583], ["Co", "1a", 0, 0, 0], ["Co", "1b", 0, 0, 0.5], ["Co", "2d", "1/3", "2/3", 0.8323], ["Ni", "2d", "1/3", "2/3", 0.3319]], "relaxed_in": "r²SCAN", "starting_structure": "a calculated one from the Alexandria database"}, "values": {"filled_shells": {"Ti 3d": {"electrons_per_atom": 3.0, "centre_eV": -2.23, "lower_mark_eV": -4.1, "upper_mark_eV": -0.4}, "Co 3d": {"electrons_per_atom": 7.8, "centre_eV": -2.64, "lower_mark_eV": -4.0, "upper_mark_eV": -1.4}, "Ni 3d": {"electrons_per_atom": 8.8, "centre_eV": -2.58, "lower_mark_eV": -3.7, "upper_mark_eV": -1.3}}, "states_at_the_fermi_level_per_eV_per_atom": 0.66, "mean_states_per_eV_per_atom_in_ranges_from_the_fermi_level": {"−1.5 to 0 eV": 0.71, "−0.3 to 0 eV": 0.76, "0 to 0.3 eV": 0.59, "0 to 1.5 eV": 1.26}, "shares_at_the_fermi_level_percent": {"Ti 3d": 59, "Co 3d": 12, "Ni 3d": 12, "the rest": 17}, "states_at_the_fermi_level_per_eV_per_atom_of_its_element": {"Ti 3d": 0.78, "Co 3d": 0.24, "Ni 3d": 0.47}}, "ground_state": {"method": "r²SCAN", "program": "our DFT code", "energy_above_hull_meV_per_atom": 34, "magnetic_order": "ferrimagnetic"}, "repeats": [{"of": "the analysis of the shells", "report": ["Our own script projected VASP's r²SCAN states of our DFT code's structure on free atoms' orbitals, made orthogonal by Löwdin's method, so counts and shares are approximate.", "Filled states per atom, of the shells that this analysis covers, with their centre, and in brackets their mean energies around the 10% and the 90% mark: Ti 3d, 2.9 electrons at −2.23 eV (−4.15 to −0.36); Co 3d, 7.8 electrons at −2.64 eV (−3.98 to −1.41); Ni 3d, 8.7 electrons at −2.59 eV (−3.74 to −1.26).", "Energies are from the Fermi level, and states are counted down to −12 eV, or −17 for Ti 3d. A shell may have gaps between its marks, and a little weight in a distant band can pull either one far out."]}, {"of": "the analysis of the Fermi level", "report": ["Our own script projected VASP's r²SCAN states of our DFT code's structure on free atoms' orbitals, made orthogonal by Löwdin's method, so counts and shares are approximate.", "States at the Fermi level, per eV and per atom of each element: Ti 3d 0.761, Co 3d 0.234 and Ni 3d 0.460. So the states there are 59% Ti 3d, 12% Co 3d, 12% Ni 3d and 17% in other orbitals.", "All the states, of both spins, per eV and atom: 0.645 at the Fermi level. Below it they average 0.750 over 0.3 eV and 0.707 over 1.5 eV, and above it 0.572 and 1.245.", "Within 1.5 eV of the Fermi level, and averaged over about 0.1 eV, that density is highest (2.19) at +1.25 eV. It is lowest (0.39) at −1.05 eV."]}], "notes_on_the_results": {"notes": ["Within 1.5 eV of the Fermi level the density of states, per eV and atom and averaged over about 0.1 eV, is highest (2.18) at +1.25 eV. Within 1.5 eV of the Fermi level it is lowest (0.39) at −1.05 eV."]}, "run_times": {"this_property": ["Our DFT code, r²SCAN single point with density of states (12 atoms, 400 k-points, 2,268-point k-mesh for the density of states, spin-polarised): 61 s on 16 vCPUs (AMD EPYC)."]}}